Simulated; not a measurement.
{"formula": "InIr3Te5", "space_group": "P2/m", "property": "electric field gradients and quadrupole couplings", "method": {"name": "r²SCAN", "program": "dft", "known_error": "These runs use's own PAW data, which differ from the ground state's."}, "notes": ["The gradients are for atoms at rest. Vzz is the tensor's principal value of largest size. A coupling is the size of eQVzz/h, for the isotope's tabulated quadrupole moment Q (Stone, IAEA, INDC(NDS)-0833, 2021). A site's number counts its element's sites in the structure's order.", "Spin–orbit coupling is left out, which can move the gradients at and beside In, Ir and Te. In our tests it moved some heavy elements' by next to nothing, and Bi's in Bi₂Se₃ by over half."], "caution": "Some of these results are doubtful; see the notes after them.", "structure": {"cell": {"a": 6.47, "b": 4.041, "c": 16.26, "beta": 91.75}, "sites": [["In", "2m", 0.3512, 0, 0.2564], ["Ir", "1a", 0, 0, 0], ["Ir", "1h", 0.5, 0.5, 0.5], ["Ir", "2m", 0.013, 0, 0.6624], ["Ir", "2n", 0.493, 0.5, 0.8413], ["Te", "2m", 0.364, 0, 0.9283], ["Te", "2m", 0.3847, 0, 0.5952], ["Te", "2n", 0.1318, 0.5, 0.4254], ["Te", "2n", 0.135, 0.5, 0.0966], ["Te", "2n", 0.1447, 0.5, 0.7562]], "relaxed_in": "r²SCAN", "starting_structure": "a guess, made by putting other elements into another crystal's structure, and relaxing or resizing it with learned potentials"}, "values": {"sites": {"In": {"Vzz_1e21_V_per_m2": -14.6, "asymmetry": 0.92, "isotope": "115In", "quadrupole_coupling_size_MHz": 272, "highest_NQR_line_MHz": 42.1}, "Ir1": {"Vzz_1e21_V_per_m2": -6.63, "asymmetry": 0.9, "Vzz_axis": "along b", "isotope": "191Ir", "quadrupole_coupling_size_MHz": 131, "highest_NQR_line_MHz": 73.7}, "Ir2": {"Vzz_1e21_V_per_m2": -11.2, "asymmetry": 0.72, "Vzz_axis": "along b", "isotope": "191Ir", "quadrupole_coupling_size_MHz": 221, "highest_NQR_line_MHz": 120}, "Ir3": {"Vzz_1e21_V_per_m2": -12.2, "asymmetry": 0.5, "Vzz_axis": "along its bonds to In and Te", "isotope": "191Ir", "quadrupole_coupling_size_MHz": 241, "highest_NQR_line_MHz": 125}, "Ir4": {"Vzz_1e21_V_per_m2": 7.25, "asymmetry": 0.54, "Vzz_axis": "towards a neighbouring Te", "isotope": "191Ir", "quadrupole_coupling_size_MHz": 143, "highest_NQR_line_MHz": 74.9}, "Te1": {"Vzz_1e21_V_per_m2": 26.0, "asymmetry": 0.68}, "Te2": {"Vzz_1e21_V_per_m2": -23.8, "asymmetry": 0.41}, "Te3": {"Vzz_1e21_V_per_m2": 23.2, "asymmetry": 0.44}, "Te4": {"Vzz_1e21_V_per_m2": 15.6, "asymmetry": 0.11}, "Te5": {"Vzz_1e21_V_per_m2": 23.8, "asymmetry": 0.25}}}, "ground_state": {"method": "r²SCAN", "program": "dft", "energy_above_hull_meV_per_atom": 0, "magnetic_order": "none"}, "notes_on_the_results": {"notes": ["By Löwdin's projections in the DFT code, Ir2's d orbitals hold 8.15 electrons, and dxy + dx²−y² − (dxz + dyz)/2 − dz² is −0.02, with z along the axis of Vzz; Ir3's d orbitals hold 8.17 electrons, and dxy + dx²−y² − (dxz + dyz)/2 − dz² is −0.13, with z along the axis of Vzz; Ir4's d orbitals hold 8.23 electrons, and dxy + dx²−y² − (dxz + dyz)/2 − dz² is +0.16, with z along the axis of Vzz. These counts move charge from anions to cations, so they compare only between sites with like neighbours, and to about 0.03 electron. A positive imbalance makes Vzz more positive, but uneven p orbitals, which aren't counted, often outweigh it.", "The gradient at Ir1, Ir2, Ir3 and Ir4 is less sure than the known error says.", "At In, Te1, Te2, Te3, Te4 and Te5, a coarser mesh of k-points may change the gradient by up to a quarter, or by 0.04 × 10²¹ V/m² where it is small.", "Where the asymmetry is near 1, Vzz's sign and axis say little."]}, "run_times": {"this_property": ["r²SCAN single point with electric field gradients (18 atoms, 440 k-points): 94 s on 16 vCPUs (Intel Xeon).", "r²SCAN single point with electric field gradients on a coarser k-mesh as a check (18 atoms, 216 k-points): 2.5 min on 4 vCPUs (Intel Xeon).", "r²SCAN single point (18 atoms, 216 k-points): 62 s on 16 vCPUs (Intel Xeon).", "Together these used 52 vCPU-minutes."]}}